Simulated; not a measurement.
{"formula": "CsI", "space_group": "Pm-3m", "property": "the optical frequencies, with the atoms that move in each", "method": {"name": "lattice dynamics at Γ, starting from the crystal as relaxed in vdW-DF-cx", "program": "VASP 6.6.1", "run_in": "vdW-DF-cx", "as_run": ["VASP calculated the vibrations at Γ from displacements in vdW-DF-cx, for the relaxed crystal."], "in_general": "The harmonic frequencies at the zone centre of the primitive cell are calculated in the ground state's own method and magnetic order, for a metal or an insulator. They leave out the longitudinal shift, anharmonicity and the rest of the zone, so they can't show that a crystal is stable. Against 15 or more crystals' measurements, r²SCAN's and HSE06's highest frequency was typically 2 or 3% off, more if soft. Our DFT code gives the force constants, or VASP the forces on displaced atoms, from which our own scripts take them. The scripts impose the crystal's symmetry and the acoustic sum rule, and find the modes."}, "notes": ["VASP calculated the vibrations at Γ from displacements in vdW-DF-cx, for the relaxed crystal."], "values": {"lowest_optical_vibration_at_Γ_in_cm⁻¹": 63, "highest_vibration_at_Γ_without_the_longitudinal_shift_in_cm⁻¹": 63}, "structure": {"cell": {"a": 4.516}, "sites": [["Cs", "1a", 0, 0, 0], ["I", "1b", 0.5, 0.5, 0.5]], "relaxed_in": "vdW-DF-cx", "starting_structure": "a measured one from the Crystallography Open Database"}, "notes_on_the_results": {"notes": ["Optical vibrations at Γ in cm⁻¹: 63 (×3). Its kinetic energy is 51% I and 49% Cs. In a polar crystal these are the transverse frequencies.", "Each element's frequency in cm⁻¹, if one of its atoms moved in every primitive cell, all in step, with the other atoms held, as a root mean square over sites and directions: Cs 44 and I 45. The root mean square of all the frequencies at Γ, with the three acoustic ones as zero, is 45 cm⁻¹."]}, "run_times": {"this_calculation": ["VASP, vdW-DF-cx forces in one displaced cell for Γ phonons, 2 runs (2 atoms, 5×5×5 k-mesh): 25 to 78 s each on 16 vCPUs."]}}